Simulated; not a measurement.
{"film": "amorphous In–Ga–Zn oxide (In:Ga:Zn = 4:2:3)", "defect": "one H in an oxygen vacancy", "method": "Plane-wave PAW DFT in VASP 6.6.1, with the potentials In_d, Ga_d_GW, Zn, O and H, at 450 eV, in a periodic amorphous cell of about 72 metal atoms, made self-consistent at the one k-point (¼, ¼, ¼). Each run begins with a rough one in PBEsol, which in a charged cell gives a BRMIX warning, as it starts from neutral atoms. Every run is a single point at a structure that r²SCAN relaxed in our DFT code, in a cell that a learned potential had quenched. A defect's structure is a minimum from a search about one site. It needn't be the lowest there, nor its charge the stable one. The cell has one defect for about 100 O, and a uniform background cancels any charge. Its O are matched to the perfect film's by the least movement, which also names any vacant site, and a distance from the defect is from the nearest of that site and its H. r²SCAN and LAK are meta-GGAs, and HSE06 is a screened hybrid. A shift is a core electron's binding energy, as XPS sees it, less its element's mean in the perfect cell. An initial-state shift has no hole, and is that of the depth of r²SCAN's 1s level, for the metals too. A shift with the hole comes from the cost in total energy of taking an electron from one atom's O 1s, In 3d, Ga 2p or Zn 2p shell and out of the cell, while the valence electrons relax, without spin, and the atoms and the other core electrons are held. That cost less the 1s level's depth is set against its mean over eight O, or two atoms of that metal, drawn at random from the perfect cell, and the difference is added to the initial-state shift. A defect's cell is aligned with the perfect one on the levels of the half of the atoms that lie furthest from the defect. The atoms described are any hydroxyl's O, the nearest metal to any H on metal and, where electrons are trapped, the nearby metal or pair of metals whose spheres gain most s electrons in r²SCAN. Beside an H, those must also match the metals that hold the electrons in our DFT code. If that leaves no O or no metal, the most changed one is added, which is that within 4 Å whose 1s level the defect moves most, up or down. In, Ga and Zn count as bonded to O within 2.65, 2.35 and 2.5 Å, and to H within 2.45, 2.2 and 2.25, and H to O within 1.3.", "film's_making": "The film is modelled by 6 cubic, periodic and stoichiometric cells of 168 atoms, with no surface and no hydrogen of their own. A learned potential cooled each from a melt, at 10 K/ps from 1,900 to 700 K, at no pressure. 2 more of this film's cells were dropped for beginning to crystallise. r²SCAN relaxed the cells to zero pressure, though a cube keeps a shear stress of about 1 GPa, and aged them: it put a vacancy (neutral, and +2) or a proton at each O, or a hydride beside each metal atom, relaxed, undid that and relaxed again, and kept any form that was over 0.04 eV lower with no O–O or metal–metal bond. A wider search can still find lower ones. A sputtered or ALD film isn't made so, and its structure may differ.", "known_errors": "An initial-state shift can have the wrong sign beside a defect: in our first 450 or so defects, r²SCAN's hole added 0.4 to 1.0 eV at a hydroxyl, and took 0.3 to 1.0 eV from a metal with trapped electrons, 0.2 ± 0.1 from a hydride's metal and 0.1 ± 0.2 from an O beside a vacancy. Beside a charged defect that was alone, with no free carriers, the shifts would be roughly 0.2 eV higher for each positive charge and lower for each negative one, which can be 100% of them, and that isn't added. The few drawn atoms leave the zero of the shifts with a hole unsure by about 0.04 eV, or 8% of a shift of 0.5 eV. In five defects' cells, a cutoff of 600 eV or four k-points moved r²SCAN's shifts by at most 0.01 eV, or 2% of their mean size. Between gases, such shifts were within about 5% of those of PySCF with all electrons, though each metal had only two or three gases. No larger cell was tried, and no second code has repeated a film.", "lab_check": "Against hydroxyls' measured O 1s shifts in eight crystalline hydroxides and oxyhydroxides, r²SCAN's were 14% (0.16 eV) off on average, mostly too small, which passes our bar of 25%. LAK's and HSE06's were 12% off. In amorphous InGaZnO₄, ZnGa₂O₄ and ZnAl₂O₄, seven separations of O 1s from a metal's line, less the same in that metal's own oxide, were 92% (0.23 eV) off in r²SCAN, which misses that bar, though the sources themselves scatter by 0.1 to 0.3 eV. The shifts of metal–metal bonds in GaSe and InSe had the right sign and were 33% too small, but are too few for a test. No shift at a vacancy or a hydride was checked.", "series": "XPS shifts: single H atoms in oxygen vacancies in amorphous In–Ga–Zn oxide (In:Ga:Zn = 4:2:3)", "cell": {"name": "cell 5, site 72", "atoms_with_no_defect": "In32 Ga16 Zn24 O96", "side_Å": 12.91, "film's_density_g/cm³": 6.04}, "charge": "−1", "hydrogen_is": "H on metal", "metals_about_the_vacant_site_in_the_perfect_film": "In3", "atoms_within_4_Å_of_the_defect_or_described_below,_by_their_numbers_in_this_cell,_xyz_in_Å": "the vacant site: 1.29 -0.68 -0.60; H 167: 0.00 0.00 0.00; In 1: 1.10 -1.74 0.36; In 11: 0.57 1.49 -0.89; In 12: 3.33 -0.89 -1.01; O 100: 0.78 -0.41 2.27; O 83: 2.72 1.24 -1.30; O 138: -0.87 0.54 -2.31; O 111: -0.44 -2.70 -0.78; Zn 62: -1.06 -1.35 -2.11; O 115: 1.35 2.32 1.03; O 137: -1.04 2.81 -0.23; O 120: 3.97 0.11 0.92; O 116: 3.10 -0.64 -3.24; Zn 67: 0.75 -3.55 -2.14; O 124: 2.47 -2.68 1.77; In 18: 2.48 0.89 2.11; Ga 41: -0.29 3.01 1.48; O 86: -3.35 -0.12 -0.44; O 130: 0.22 -2.15 -3.47; Zn 66: -3.14 -0.76 1.31; O 143: -1.45 2.03 2.51; In 24: -0.67 0.40 3.55; Ga 36: 1.67 -1.32 -4.20; In 14: -2.87 1.23 -2.01; O 122: 4.48 -2.61 -0.51; In 4: 2.57 1.49 -3.38; O 127: 0.81 2.60 -2.77", "about_this_form": ["In r²SCAN this form's highest filled level lies over the conduction edge or within 0.3 eV of it, so in a larger cell the band may take its electrons.", "Its H is bonded as at charge +1, and metals nearby trap the two further electrons. Except in Ga-rich films with no In, such forms nearly always lie over their site's form at +1 in HSE06, even with the Fermi level at the conduction edge."], "atoms": [{"line": "O 1s of atom 124", "is": "the most changed O within 4 Å", "neighbours_(and_how_many_O_each_metal_has)": "In at 2.07 Å (6 O), In at 2.08 Å (5 O), In at 2.19 Å (3 O)", "from_the_defect_Å": 3.32, "in_the_perfect_film": "In at 2.08 Å (5 O), In at 2.09 Å (6 O), In at 2.09 Å (5 O)", "moved_from_there_Å": 0.1, "initial-state_shift_in_r²SCAN_eV": -0.53, "of_which_the_change_from_the_perfect_film_eV": -0.34, "shift_with_the_hole_eV": {"r²SCAN": -0.86, "LAK": -0.89, "HSE06": -0.89}}, {"line": "In 3d of atom 11", "is": "the nearest metal to an H on metal", "neighbours": "O at 2.19, 2.19, 2.20, 2.23 and 2.24 Å; H at 1.83 Å; nearest metal Ga at 2.95 Å", "from_the_defect_Å": 1.83, "in_the_perfect_film": "O at 2.14, 2.14, 2.17, 2.19, 2.27 and 2.34 Å; nearest metal Ga at 2.99 Å", "moved_from_there_Å": 0.21, "initial-state_shift_in_r²SCAN_eV": -0.06, "of_which_the_change_from_the_perfect_film_eV": -0.16, "shift_with_the_hole_eV": {"r²SCAN": -0.28, "LAK": -0.29, "HSE06": -0.32}}, {"line": "In 3d of atom 1", "is": "a metal with a share of the trapped electrons", "neighbours": "O at 2.15, 2.19 and 2.35 Å; H at 2.09 Å; nearest metal In at 2.75 Å", "from_the_defect_Å": 1.44, "in_the_perfect_film": "O at 2.07, 2.08, 2.09, 2.22 and 2.30 Å; nearest metal In at 2.92 Å", "moved_from_there_Å": 0.71, "s_electrons_gained_in_r²SCAN": 0.15, "initial-state_shift_in_r²SCAN_eV": 0.46, "of_which_the_change_from_the_perfect_film_eV": 0.06, "shift_with_the_hole_eV": {"r²SCAN": -0.2, "LAK": -0.24, "HSE06": -0.21}}, {"line": "In 3d of atom 12", "is": "a metal with a share of the trapped electrons", "neighbours": "O at 2.13, 2.23, 2.26, 2.26 and 2.31 Å; nearest metal In at 2.75 Å", "from_the_defect_Å": 2.09, "in_the_perfect_film": "O at 2.10, 2.10, 2.17, 2.21, 2.21 and 2.32 Å; nearest metal In at 2.93 Å", "moved_from_there_Å": 0.16, "s_electrons_gained_in_r²SCAN": 0.1, "initial-state_shift_in_r²SCAN_eV": -0.23, "of_which_the_change_from_the_perfect_film_eV": 0.2, "shift_with_the_hole_eV": {"r²SCAN": -0.76, "LAK": -0.81, "HSE06": -0.83}}], "other_atoms_within_4_Å": {"columns": "the atom (and its neighbours), its distance from the defect in Å, its initial-state shift in r²SCAN, and the change in that from the perfect film, in eV", "rows": ["O 100 (In4) 2.43 0.24 -0.11", "O 83 (In4) 2.49 -0.55 0.17", "O 138 (In2Zn2) 2.53 -0.13 -0.05", "O 111 (InZn3) 2.67 0.35 -0.18", "Zn 62 (4 O) 2.72 0.02 0.13", "O 115 (In2Ga) 2.88 -0.15 -0.27", "O 137 (InGa2) 3.01 -0.16 0.00", "O 120 (In3) 3.18 -0.60 -0.13", "O 116 (In2GaZn) 3.21 0.20 -0.08", "Zn 67 (4 O) 3.30 0.25 -0.02", "In 18 (5 O) 3.35 0.14 -0.04", "Ga 41 (4 O) 3.36 -0.36 -0.10", "O 86 (In2Zn) 3.38 -0.34 0.00", "O 130 (GaZn3) 3.40 -0.02 -0.02", "Zn 66 (4 O) 3.49 0.10 -0.07", "O 143 (InGa2) 3.54 -0.36 -0.18", "In 24 (5 O) 3.64 -0.19 0.00", "Ga 36 (4 O) 3.68 0.10 -0.02", "In 14 (5 O) 3.72 0.06 0.07", "O 122 (In2Ga) 3.73 -0.36 -0.34", "In 4 (5 O) 3.75 0.10 -0.04", "O 127 (In2GaZn) 3.88 0.09 -0.12"]}, "initial-state_shifts_in_r²SCAN_of_the_cell's_95_O": {"mean_change_from_the_perfect_film_of_the_14_within_4_Å_eV": -0.12, "greatest_eV": {"here": 1.43, "at_the_same_sites_in_the_perfect_film": 1.41}, "number_over_+0.8_eV": {"here": 1, "at_the_same_sites_in_the_perfect_film": 3}}, "rough_addition_to_the_shifts_beside_the_defect_if_it_were_alone,_with_no_background_or_free_carriers,_as_a_point_charge_in_the_film's_calculated_static_permittivity_eV": -0.2, "mean_seconds_for_one_hole_on_16_vCPUs,_with_the_last_two_starting_from_r²SCAN's_orbitals": {"the start in PBEsol": 262, "r²SCAN": 459, "LAK": 552, "HSE06": 2604}, "run_times": ["r²SCAN ground state, with core levels and field gradients, in VASP, 2 runs (168 atoms): 592 to 657 s each on 16 vCPUs (AMD EPYC, Intel Xeon).", "single points with a core hole in r²SCAN, then LAK, then HSE06, in VASP, 4 runs (168 atoms): 2,696 to 5,426 s each on 16 vCPUs (AMD EPYC, Intel Xeon).", "LAK ground state, with core levels and field gradients, in VASP (168 atoms): 833 s on 16 vCPUs (AMD EPYC).", "HSE06 ground state, with core levels and field gradients, in VASP (168 atoms): 2,686 s on 16 vCPUs (Intel Xeon)."]}